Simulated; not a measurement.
{"property": "core-level binding energies and their shifts (XPS)", "surface": "bare Si(100), with buckled dimers (p(2×2))", "species": "MoCl5 (molybdenum pentachloride), after a reaction on the surface. It is split into Cl3Mo (bonded to the surface's Si) and 2 × Cl (bonded to the surface's Si). Within the adsorbate 2 Mo–Cl bonds opened.", "structure_from": "r²SCAN+rVV10 in our DFT code relaxed it, after a search with a learned potential. That search was for the whole adsorbate and met this product on the way, so other products may lie lower, and the barrier to it wasn't calculated. In that functional it lies at -5.81 eV from the clean slab and the free adsorbate.", "series": ["Core levels of the products of the adsorption of compounds of Mo on bare Si(100), with buckled dimers (p(2×2)), changing the ligands", "Core levels of the products of the adsorption of the compounds MCl5 on bare Si(100), with buckled dimers (p(2×2)), changing the central atom M", "Core levels of the products of the adsorption of MoCl5 on the bare (100) faces of group IV, changing the crystal", "Core levels of the products of the adsorption of MoCl5 on Si(100), changing how the surface is ended"], "slab": "The slab was cut from the bulk crystal, with 7 atomic layers and an H-capped back. The lowest 2 layers and their H are held. Here its cell has 56 Si, 16 H, Mo and 5 Cl in all, on 1.18 nm², which makes 0.85 of the added species per nm². The p(2×2) buckling stands in for the real face's closely related c(4×2).", "definition": "A binding energy is the energy that takes one electron out of that atom's core shell, with the other electrons relaxed and the nuclei held, as in the main line of an X-ray photoelectron spectrum (XPS). It counts from the clean face's vacuum level, with the substrate's own lines held where they are on the clean face, as spectra are aligned in practice. A measured spectrum counts from the sample's Fermi level, and so lies several eV lower, so it's the distances between the lines here, the substrate's included, that compare with one. A shift is this line less the other, so that a positive one is a higher binding energy. Its initial-state part is the change in the depth of the shell's Kohn–Sham level without a hole, and its final-state part is the rest, which is negative where the hole is better screened. Satellites, multiplets and vibrations are left out.", "method": "Plane-wave PAW DFT in VASP 6.6.1, in r²SCAN, HSE06 and PBEsol, all on that one structure, with a cutoff of 450 eV, real-space projectors, Gaussian smearing of 0.05 eV, a shifted 2×2 mesh, and the Coulomb kernel cut off across the vacuum. The PAW files are Si_GW, H, Mo_sv and Cl_GW. Each energy is the difference of two self-consistent total energies, with and without the hole (ΔSCF). The hole is spherical and has no spin, and the rest of the core is frozen. The runs are spin-polarised, with the total moment held at 3 μB. The electron leaves the slab. Our own classical correction turns the thin slab, with a hole in every cell, into a thick solid with one hole. It treats the hole as a charge in a layered dielectric (after Komsa and Pasquarello, Phys. Rev. Lett. 110, 095505, 2013), whose permittivity is the slab's own answer to a field in r²SCAN. With a hole the bands' fillings are held, with few or no empty bands, so VASP's warnings of too few bands and of their order are expected. The energy is minimised until a step gains under 3 meV, or for at most 21 steps (twice, if those still gain over 30), in PBEsol from the ground state's orbitals, and then in each other functional from the last one's. That aims at the state which grows out of the ground state, though where the hole pulls an empty level down, electrons can drift into it. HSE06 took one point of that mesh, plus r²SCAN's change from there to the whole mesh. Charges are Bader's, from critic2, and count the hole's own. They're only a rough guide to a shift, since a hole makes its atom's basin swell, and the border between two atoms of one element moves easily. So a species' gain of Bader electrons overstates what the hole draws from the slab, most of all where its atom is bonded to the surface. A bond here is a distance within about 0.4 Å of the sum of two covalent radii.", "scale": "", "known_errors": "Our lab check was on bare and ended faces of Si, Ge, diamond and SiC, small organic molecules on Si and Ge, and bare III–V faces. r²SCAN missed 31 measured shifts between two lines of one element in one sample by 0.12 eV on average, or 25% of their mean size (HSE06 by 0.12 eV and PBEsol by 0.14 eV), and by 0.6 at most, and had the right sign in 24 of the 25 of 0.2 eV or more. It missed 6 distances between lines of unlike elements by 0.17 eV on average, or 0.06% (HSE06 by 0.16 eV and PBEsol by 0.24 eV), and by 0.3 at most. In a change of those from one species or surface to another it missed by 0.23 eV, or 25% of the changes' mean size. That met our own marks. It had no case like this one, with such a species on this sort of substrate, so these values' errors may be larger. A transition metal's own line in a compound is less sure: r²SCAN missed 6 measured shifts of Ti, Cr, Fe and Co between gases by 0.45 eV on average, or 18% (HSE06 by 0.30 eV). The scale of Mo is set in a metallic crystal, and carries over to other materials less well. On such scales r²SCAN's binding energies of gases were off from measurements by -0.1 to +0.1 eV for Sn, -1.2 to -0.3 eV for Ti, -1.1 to -0.3 eV for Cr, +0.3 to +0.4 eV for Fe and +0.2 to +0.9 eV for Co (at most 0.3%), and no other element was tested. A distance between such a line and another element's has that error too, and shifts between like compounds should be surer. On the molecules by which we chose the PAW files, r²SCAN's shifts differed on average from those of all-electron PySCF, whose whole core relaxes, by 0.17 eV for Mo (3%; 4 molecules; 0.04 eV in the final-state part alone), 0.09 eV for Cl (3%; 7 molecules; 0.03 eV in the final-state part alone) and 0.18 eV for Si (7%; 6 molecules; 0.11 eV in the final-state part alone). In tests on a few insulators and semiconductors, a line moved by 0.03 eV on average and 0.16 at most with the holes twice as far apart, at the same coverage (21 holes, in PBEsol); by 0.03 eV on average and 0.10 at most with a thicker slab (9 holes, in PBEsol); by 0.01 eV on average and 0.08 at most with a finer k-mesh (15 holes, in PBEsol); by 0.03 eV on average and 0.13 at most with a cutoff of 600 eV and exact projectors (9 holes, in r²SCAN). No shift of a surface species from a free molecule was checked against measurements, and such a one also has the error of the face's vacuum level. The lines are for this coverage, and include the field of the species in the other cells. In three PBEsol tests outside metals, a quarter of the coverage moved a line by 0.14 to 0.37 eV, or 14 to 27% of the species' change to the vacuum level. A line also depends on its structure: bonds 0.02 Å shorter moved one molecule's Hf 4f by 0.22 eV.", "substrate": {"about": "Its own lines are of a hole on one atom near the clean slab's middle, which is only 4 Å under its outermost atoms, moved by their initial-state shifts to the mean of that element's atoms there.", "binding_energy_eV": {"Si 2p3/2": {"r²SCAN": 104.24, "HSE06": 104.29, "PBEsol": 104.34}}, "standard_deviation_of_those_atoms'_levels_in_r²SCAN_eV": {"Si": 0.17}, "electronic_permittivity_in_the_slab's_middle_in_r²SCAN": 12.3, "change_of_the_vacuum_level_from_the_clean_face's_in_r²SCAN_eV": 0.55}, "lines": [{"line": "Mo 3d5/2", "atom": "Mo1", "which_is": "Mo in Cl3Mo, bonded to 3 Cl, and to 4 Si of the surface", "atoms_like_it_with_itself": 1, "bond_lengths_ang": {"Cl": [2.29, 2.51, 2.53], "surface Si": [2.55, 2.75, 2.95, 2.97]}, "height_over_the_clean_face's_outermost_heavy_atom_ang": 1.4, "doubt": "The atom has a moment, so its measured line is split by the hole's spin, and this is only about the mean of those parts.", "binding_energy_eV": {"r²SCAN": 233.61, "HSE06": 233.87, "PBEsol": 233.35}, "shifts": [{"from": "free Mo(CO)6's Mo bonded to 6 C", "eV": {"r²SCAN": -1.24, "HSE06": -0.98, "PBEsol": -1.44}, "initial-state_part_in_r²SCAN_eV": 0.93, "final-state_part_in_r²SCAN_eV": -2.17}], "in_r²SCAN": {"bader_charge_without_and_with_the_hole_e": [1.14, 0.91], "species'_gain_of_bader_electrons_with_the_hole": 0.83, "moment_without_and_with_the_hole_muB": [2.27, 2.21], "correction_for_the_hole's_images_already_included_eV": 2.51}}, {"line": "Cl 2p3/2", "atom": "Cl2", "which_is": "Cl in Cl3Mo, bonded to Mo, and to Si of the surface", "atoms_like_it_with_itself": 2, "bond_lengths_ang": {"Mo": [2.51], "surface Si": [2.2]}, "height_over_the_clean_face's_outermost_heavy_atom_ang": 1.5, "binding_energy_eV": {"r²SCAN": 204.57, "HSE06": 204.52, "PBEsol": 204.51}, "shifts": [{"from": "free HCl's Cl bonded to H", "eV": {"r²SCAN": -2.82, "HSE06": -2.87, "PBEsol": -2.88}, "initial-state_part_in_r²SCAN_eV": 0.82, "final-state_part_in_r²SCAN_eV": -3.64}], "in_r²SCAN": {"bader_charge_without_and_with_the_hole_e": [-0.69, -0.05], "species'_gain_of_bader_electrons_with_the_hole": 0.3, "correction_for_the_hole's_images_already_included_eV": 2.59}}, {"line": "Cl 2p3/2", "atom": "Cl3", "which_is": "Cl, bonded to Si of the surface", "atoms_like_it_with_itself": 2, "bond_lengths_ang": {"surface Si": [2.07]}, "height_over_the_clean_face's_outermost_heavy_atom_ang": 1.7, "binding_energy_eV": {"r²SCAN": 204.03, "HSE06": 203.96, "PBEsol": 203.95}, "shifts": [{"from": "free HCl's Cl bonded to H", "eV": {"r²SCAN": -3.36, "HSE06": -3.43, "PBEsol": -3.44}, "initial-state_part_in_r²SCAN_eV": -0.15, "final-state_part_in_r²SCAN_eV": -3.21}], "in_r²SCAN": {"bader_charge_without_and_with_the_hole_e": [-0.75, -0.02], "species'_gain_of_bader_electrons_with_the_hole": 0.16, "range_of_the_like_atoms'_initial-state_shifts_from_this_one_eV": [0.0, 0.11], "correction_for_the_hole's_images_already_included_eV": 2.67}}, {"line": "Cl 2p3/2", "atom": "Cl4", "which_is": "Cl in Cl3Mo, bonded to Mo", "atoms_like_it_with_itself": 1, "bond_lengths_ang": {"Mo": [2.29]}, "height_over_the_clean_face's_outermost_heavy_atom_ang": 3.6, "binding_energy_eV": {"r²SCAN": 202.86, "HSE06": 202.74, "PBEsol": 202.94}, "shifts": [{"from": "free HCl's Cl bonded to H", "eV": {"r²SCAN": -4.53, "HSE06": -4.65, "PBEsol": -4.45}, "initial-state_part_in_r²SCAN_eV": -0.94, "final-state_part_in_r²SCAN_eV": -3.59}], "in_r²SCAN": {"bader_charge_without_and_with_the_hole_e": [-0.52, 0.07], "species'_gain_of_bader_electrons_with_the_hole": 0.48, "correction_for_the_hole's_images_already_included_eV": 2.91}}, {"line": "Si 2p3/2", "atom": "Si5", "which_is": "surface Si bonded to 3 Si, and to Cl and Mo of the species", "atoms_like_it_with_itself": 2, "bond_lengths_ang": {"Si": [2.32, 2.36, 2.44], "species Cl": [2.2], "species Mo": [2.95]}, "height_over_the_clean_face's_outermost_heavy_atom_ang": -0.5, "binding_energy_eV": {"r²SCAN": 105.07, "HSE06": 105.14, "PBEsol": 105.09}, "shifts": [{"from": "the substrate's own line", "eV": {"r²SCAN": 0.82, "HSE06": 0.85, "PBEsol": 0.75}, "initial-state_part_in_r²SCAN_eV": 0.71, "final-state_part_in_r²SCAN_eV": 0.11}], "in_r²SCAN": {"bader_charge_without_and_with_the_hole_e": [0.21, -0.68], "correction_for_the_hole's_images_already_included_eV": 2.46}}, {"line": "Si 2p3/2", "atom": "Si6", "which_is": "surface Si bonded to 3 Si, and to Mo of the species", "atoms_like_it_with_itself": 2, "bond_lengths_ang": {"Si": [2.39, 2.41, 2.44], "species Mo": [2.75]}, "height_over_the_clean_face's_outermost_heavy_atom_ang": 0.0, "binding_energy_eV": {"r²SCAN": 103.89, "HSE06": 103.95, "PBEsol": 104.07}, "shifts": [{"from": "the substrate's own line", "eV": {"r²SCAN": -0.36, "HSE06": -0.35, "PBEsol": -0.27}, "initial-state_part_in_r²SCAN_eV": -0.25, "final-state_part_in_r²SCAN_eV": -0.11}], "in_r²SCAN": {"bader_charge_without_and_with_the_hole_e": [0.07, -1.05], "range_of_the_like_atoms'_initial-state_shifts_from_this_one_eV": [0.0, 0.17], "correction_for_the_hole's_images_already_included_eV": 2.45}}, {"line": "Si 2p3/2", "atom": "Si7", "which_is": "surface Si bonded to 3 Si, and to Cl of the species", "atoms_like_it_with_itself": 2, "bond_lengths_ang": {"Si": [2.36, 2.36, 2.42], "species Cl": [2.07]}, "height_over_the_clean_face's_outermost_heavy_atom_ang": -0.3, "binding_energy_eV": {"r²SCAN": 105.12, "HSE06": 105.2, "PBEsol": 105.11}, "shifts": [{"from": "the substrate's own line", "eV": {"r²SCAN": 0.87, "HSE06": 0.9, "PBEsol": 0.77}, "initial-state_part_in_r²SCAN_eV": 0.65, "final-state_part_in_r²SCAN_eV": 0.22}], "in_r²SCAN": {"bader_charge_without_and_with_the_hole_e": [0.72, -0.49], "range_of_the_like_atoms'_initial-state_shifts_from_this_one_eV": [0.0, 0.18], "correction_for_the_hole's_images_already_included_eV": 2.48}}], "agreement_of_the_functionals": {"shifts_whose_sign_they_agree_on": 7, "shifts_whose_sign_they_disagree_on": 0, "their_mean_span": "0.16 eV, or 8% of the shifts' mean size"}, "clean_face's_top_atoms'_binding_energies_in_r²SCAN_eV": ["Si bonded to 3 Si, 0.0 Å deep: 103.74", "Si bonded to 4 Si, 1.5 Å deep: 104.27", "Si bonded to 3 Si, 0.7 Å deep: 104.46"], "structure": {"about": "In Å, with z along the outward normal. The atoms with lines are numbered, and the rest of the species and the slab's nearest atoms follow.", "cell_ang": [[10.872, 0.0, 0.0], [0.0, 10.872, 0.0], [0.0, 0.0, 23.0]], "atoms": ["Mo1 0.00 0.00 0.00", "Cl2 -2.50 0.09 0.08", "Cl3 -8.09 5.27 0.25", "Cl4 0.08 0.80 2.14", "Si5 -2.12 -0.71 -1.92", "Si6 -0.34 -2.31 -1.44", "Si7 -7.62 4.76 -1.70", "Cl -5.41 2.52 0.23", "Cl 2.51 -0.33 0.12", "Si -5.91 3.06 -1.70", "Si 2.22 0.29 -1.95", "Si -1.22 1.10 -3.07", "Si -9.44 3.77 -2.82", "Si -6.64 6.55 -2.90", "Si -4.02 -1.70 -2.91", "Si 1.28 -1.55 -3.02", "Si -1.29 -4.06 -2.80", "Si 0.48 1.89 -1.64", "Si -2.66 -2.91 -4.39", "Si 0.05 -0.23 -4.51", "Si -5.43 5.23 -4.42", "Si -8.15 2.52 -4.38"]}, "run_times": ["the ground state of a slab in VASP, in PBEsol and then r²SCAN, with its answer to a field (78 atoms): 696 s on 16 vCPUs (Intel Xeon).", "the ground state of a slab in VASP, in PBEsol and then r²SCAN and then HSE06 (78 atoms): 841 s on 16 vCPUs (Intel Xeon).", "a core hole of a slab in VASP, in PBEsol and then r²SCAN, 7 runs (78 atoms): 412 to 1,210 s each on 16 vCPUs (AMD EPYC, Intel Xeon).", "a core hole of a slab in VASP, in PBEsol and then r²SCAN and then HSE06, 7 runs (78 atoms): 699 to 1,081 s each on 16 vCPUs (AMD EPYC, Intel Xeon)."]}